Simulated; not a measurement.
{"formula": "RuS3O9", "space_group": "Cc", "property": "relaxed structure and formation energy", "method": {"name": "r²SCAN", "program": "dft", "known_error": "On oxides and halides in our tests, it missed measured formation enthalpies by 0.07 eV per atom and volumes by 1% on average. Its competing phases and elements may have used any of our builds. Put on one zero, their energies agreed within 0.13 meV per atom in nine of ten, but about one magnetic run in fifty ended in another state."}, "notes": ["A learned potential took the relaxation's first steps, and DFT finished it. No distortion of lower symmetry was looked for, except any that an order of spins or orbitals brings, so the crystal may be unstable against one.", "The hull is built from a list of measured and predicted phases of these elements, in the same method. Most of those were relaxed by a learned potential and then loosely by DFT, which in a few left the potential's cell as it was.", "In our tests the cohesive energies of 22 transition metals missed by 0.4 eV per atom on average, and a compound carries its elements' errors in proportion.", "A label such as S1 counts that element's sites, in the structure's order.", "The formation energy is relative to hcp Ru, orthorhombic S₈ and O₂ molecules.", "Our list of phases has no other structure of this formula, so none was compared.", "The gap in r²SCAN is typically 20 to 30% too narrow, by our tests."], "structure": {"cell": {"a": 12.879, "b": 7.667, "c": 9.354, "beta": 130.02}, "sites": [["Ru", "4a", 0, 0.2332, 0], ["S", "4a", 0.0952, 0.4214, 0.7863], ["S", "4a", 0.2016, 0.0563, 0.2265], ["S", "4a", 0.3408, 0.4531, 0.633], ["O", "4a", 0.0245, 0.4252, 0.8637], ["O", "4a", 0.0626, 0.2778, 0.6686], ["O", "4a", 0.0945, 0.4049, 0.2226], ["O", "4a", 0.1657, 0.1094, 0.0442], ["O", "4a", 0.2551, 0.3991, 0.9656], ["O", "4a", 0.2556, 0.3093, 0.5897], ["O", "4a", 0.3307, 0.1303, 0.3974], ["O", "4a", 0.3807, 0.4491, 0.2956], ["O", "4a", 0.4583, 0.4217, 0.6457]], "relaxed_in": "r²SCAN", "before_relaxation": {"source": "a calculated one from the Alexandria database", "space_group": "Cc", "cell": {"a": 13.149, "b": 7.754, "c": 9.468, "beta": 129.74}, "sites": [["Ru", "4a", 0, 0.2347, 0], ["S", "4a", 0.0973, 0.4237, 0.7893], ["S", "4a", 0.2033, 0.0596, 0.2337], ["S", "4a", 0.3452, 0.4545, 0.6349], ["O", "4a", 0.0288, 0.4254, 0.8687], ["O", "4a", 0.0665, 0.2822, 0.6717], ["O", "4a", 0.0938, 0.4013, 0.227], ["O", "4a", 0.1637, 0.1056, 0.0483], ["O", "4a", 0.2558, 0.4007, 0.9648], ["O", "4a", 0.265, 0.3089, 0.5978], ["O", "4a", 0.3347, 0.1284, 0.3986], ["O", "4a", 0.3846, 0.4457, 0.2949], ["O", "4a", 0.4596, 0.4271, 0.6426]]}}, "values": {"formation_energy_eV_per_atom": -1.089, "energy_above_hull_meV_per_atom": 45, "cohesive_energy_eV_per_atom": 4.22, "band_gap_eV": 1.62, "gap_is_direct": false, "least_direct_gap_eV": 1.65, "density_g_per_cm3": 3.2, "volume_Å3_per_atom": 13.6, "magnetic_order": "none", "dimensions_of_bonding": 3, "is_polar": true, "nearest_neighbours_Å": {"S–O": 1.42, "Ru–O": 2.02}, "neighbours": {"Ru": "6 O at 2.02 to 2.12 Å and 1 S at 2.45 Å [3 more S at 3.28 to 3.36 Å]", "S1": "4 O at 1.42 to 1.63 Å", "S2": "2 O at 1.49 and 1.51 Å (115° apart) and 1 Ru at 2.45 Å", "S3": "4 O (1 at 1.42, 2 at 1.46 and 1 at 1.65 Å)", "O1, O3, O4, O7, O8 and O9": "1 S at 1.46 to 1.51 Å and 1 Ru at 2.02 to 2.12 Å (S–O–Ru 83 to 151°)", "O2 and O6": "1 S at 1.42 Å", "O5": "2 S at 1.63 and 1.65 Å (122° apart)"}, "lowest_mixture_of_other_formulas": [{"formula": "RuO(SO4)", "space_group": "C2/c", "share_of_atoms": 0.538, "formation_energy_eV_per_atom": -1.216, "structure_is_from": "our own calculations"}, {"formula": "SO2", "space_group": "Aea2", "share_of_atoms": 0.462, "formation_energy_eV_per_atom": -1.039, "structure_is_from": "the Materials Project"}], "energy_above_that_mixture_meV_per_atom": 45}, "notes_on_the_results": {"notes": ["Through its 6 O, Ru shares corners with 6 S. Through their 4 O, S1 and S3 each share corners with 2 Ru and 1 S (S–O–S 122°). Through its 2 O, S2 shares corners with 2 Ru.", "No moments survive from a start with parallel spins.", "The band gap is indirect, from Γ to the zone-boundary point k = (1, 0, 0). The least direct gap lies at a point near k = (0.8, 0.08, −0.77). Here k is in the reciprocal axes of the conventional cell."]}, "run_times": {"relaxation_and_ground_state": ["The learned potential PET-MAD, first guess at the structure, which DFT may not use (26 atoms): 17 s on 4 vCPUs (AMD EPYC).", "r²SCAN single point (26 atoms, 3×3×3 k-mesh, spin-polarised): 29 s on 4 vCPUs (AMD EPYC).", "r²SCAN single point (26 atoms, 108 k-points): 15 s on 16 vCPUs (AMD EPYC).", "r²SCAN relaxation (26 atoms, 3×3×3 k-mesh, 9 steps): 15 s on 16 vCPUs (AMD EPYC).", "r²SCAN single point with band energies, 3 runs (26 atoms, 3×3×3 k-mesh): from 8 s (bands at 15 k-points) to 23 s (bands at 68 k-points) on 16 vCPUs (AMD EPYC), summing to 49 s.", "Together these used 24 vCPU-minutes."]}}